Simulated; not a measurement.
{"formula": "Bi3RuO7", "space_group": "C222_1", "property": "dielectric response", "method": {"name": "r²SCAN finite displacements for the vibrations and the Born charges, by forces and Berry phases, and PBEsol+U (U = 3.5 eV on Ru) perturbation theory for the electronic permittivity, at 0 K, in its magnetic order", "program": "dft", "known_error": "In our tests on magnetic insulators, nearly all with a U, PBEsol's electronic permittivity on its own structures was typically 17% above the measured one (17 crystals, whose mean errors ran from 5 to 40%), and in CrN, where it stood in as it does here, both permittivities were about 35% above those of one measured film, but no tested crystal had a moment on a 4d or 5d metal."}, "notes": ["The indices and the reflectance, at normal incidence, hold well below the gap and above the vibrations, and the polarisability is by Clausius and Mossotti's relation. A single permittivity is a mean over directions, and the single index and the reflectance follow from the mean electronic permittivity. The principal indices are listed lowest first, and the birefringence is their spread.", "Tensors have x along a and y in the plane of a and b, and a Born tensor is that of the atom at its site's listed position, with a row for each direction of the field. An element's sites are numbered in the structure's order.", "The listed frequencies are harmonic, at Γ and transverse, with each degenerate set given once, and a negative one is imaginary. Stability away from Γ wasn't calculated.", "The values leave out spin–orbit coupling.", "The remaining notes are on the crystal's structure and ground state.", "The magnetic orders were compared without spin–orbit coupling, which is strong on Ru, and can change which is lowest.", "r²SCAN can choose the wrong magnetic order, or give one to a crystal that really has none."], "caution": "Some of these results are doubtful; see the notes after them.", "values": {"static_permittivity": null, "electronic_permittivity": 16.3, "ionic_permittivity": null, "refractive_index": 4.04, "principal_refractive_indices": [3.801, 4.079, 4.225], "birefringence": 0.424, "reflectance_below_the_gap": 0.364, "electronic_polarisability_Å3_per_formula_unit": 31.3, "static_permittivity_tensor": null, "electronic_permittivity_tensor": [[14.4, 0, 0], [0, 17.8, 0], [0, 0, 16.6]], "born_charges_e": [{"site": "Bi1", "mean": 4.57, "tensor": [[3.82, 0, 0], [0, 4.37, -0.91], [0, 0.07, 5.5]]}, {"site": "Bi2", "mean": 5.35, "tensor": [[5.14, -0.05, -0.87], [0.28, 6.05, 0.2], [-0.16, -0.13, 4.85]]}, {"site": "Ru", "mean": 9.43, "tensor": [[9.63, 0, 0], [0, 9.63, 1.03], [0, 1.86, 9.02]]}, {"site": "O1", "mean": -3.1, "tensor": [[-4.19, 0, 0.46], [0, -2.19, 0], [0.21, 0, -2.91]]}, {"site": "O2", "mean": -4.09, "tensor": [[-1.9, 0, 0.53], [0, -2.92, 0], [0.17, 0, -7.46]]}, {"site": "O3", "mean": -3.15, "tensor": [[-3.04, 0, 0.76], [0, -3.81, 0], [0.75, 0, -2.59]]}, {"site": "O4", "mean": -3.65, "tensor": [[-3.48, 2.72, -0.86], [2.72, -4.54, 1.1], [-0.51, 0.63, -2.94]]}, {"site": "O5", "mean": -3.52, "tensor": [[-3.81, 1.48, 0.65], [1.62, -4.05, -1.11], [0.29, -0.55, -2.7]]}], "infrared_active_frequencies_cm-1": [-121, -61, 33, 55, 59, 69, 69, 90, 92, 93, 113, 123, 125, 138, 140, 157, 159, 179, 187, 194, 199, 228, 242, 245, 262, 274, 282, 310, 316, 319, 327, 334, 334, 352, 358, 359, 366, 397, 420, 431, 448, 468, 499, 501, 522, 527, 568, 580, 712], "permittivity_that_each_adds": null, "other_optical_frequencies_cm-1": [57, 79, 86, 142, 169, 226, 252, 269, 312, 347, 364, 471, 499, 636], "highest_polar_longitudinal_frequency_cm-1": 712}, "structure": {"cell": {"a": 7.784, "b": 10.733, "c": 7.5}, "sites": [["Bi", "4a", 0.0438, 0, 0], ["Bi", "8c", 0.2354, 0.2629, 0.7585], ["Ru", "4a", 0.5012, 0, 0], ["O", "4b", 0, 0.1358, 0.25], ["O", "4b", 0, 0.5527, 0.25], ["O", "4b", 0, 0.862, 0.25], ["O", "8c", 0.1684, 0.3715, 0.0389], ["O", "8c", 0.1983, 0.3816, 0.4671]], "relaxed_in": "r²SCAN", "starting_structure": "a calculated one from the Alexandria database"}, "ground_state": {"method": "r²SCAN", "program": "dft", "energy_above_hull_meV_per_atom": 14, "magnetic_order": "antiferromagnetic"}, "notes_on_the_results": {"notes": ["Perturbation theory here doesn't take r²SCAN with spin, so the electronic permittivity is PBEsol+U's, on the same structure. HSE06 gave no electronic permittivity. One of its runs stopped before its end. So PBEsol stood in for HSE06, with a U of 3.5 eV on Ru. In our tests PBEsol+U's value was 8 to 34% above HSE06's in seven magnets, and 81% in one with a narrow gap, so it doesn't compare well with another crystal's in HSE06.", "The static permittivity is too unsure to count as a result. A vibration at Γ is imaginary, at 121i cm⁻¹, so in r²SCAN the crystal would distort, unless zero-point motion or heat holds it. The ions' response holds only at a minimum. Moving the atoms along the vibration at 121i cm⁻¹ would lower the space group to P2_1. From the electrons and the real vibrations alone, the static permittivity would be 51.5 along a, 157 along b and 55.2 along c, with a mean of 88.0.", "The lowest optical vibration's kinetic energy is 86% O and 13% Bi, and the highest one's 100% O.", "By site, the lowest vibration's kinetic energy is 72% O1 and 12% Bi1.", "With so narrow a gap the electronic permittivity can be far off.", "Whether it has a gap depends on its magnetic state, since it is a metal in at least one other that was tried.", "A comparison in PBEsol, with a U of 3.5 eV on Ru, on the crystal relaxed again, gave no result. In PBEsol+U the least direct gap is only 0.20 eV, under our limit of 0.3 eV, below which the response to a field may not be converged. That relaxation, and any run in PBEsol with phonons or Berry phases, count in this record's times, but not in its values.", "The remaining notes are on the crystal's structure and ground state.", "The ground state's band edges weren't searched for again with spin–orbit coupling, so its gap with that may be too wide.", "Without a U, the gap in r²SCAN of a compound with moments on an open d shell can be several times too narrow."]}, "run_times": {"this_property": ["r²SCAN finite-difference Γ-point phonons with their ground state (44 atoms, 72 k-points, spin-polarised): 2.6 h on 16 vCPUs (AMD EPYC).", "r²SCAN single point with Berry-phase polarisation, 34 runs (44 atoms, 100 k-points, spin-polarised): 6.8 to 20 min each on 16 vCPUs (AMD EPYC), summing to 7.0 h.", "HSE06 single point (44 atoms, 18 k-points, spin-polarised): 3.5 min on 16 vCPUs (AMD EPYC).", "HSE06 DFPT permittivity and Born charges with their ground state, unfinished (44 atoms, 18 k-points, spin-polarised): 10 h on 32 vCPUs (Intel Xeon).", "PBEsol+U single point, 9 runs (44 atoms, spin-polarised): from 17 s (3×3×3 k-mesh) to 35 s (64 k-points) on 16 vCPUs (AMD EPYC), summing to 3.7 min.", "PBEsol+U search for the lowest filling of the orbitals (44 atoms, 4 k-points, spin-polarised, light settings): 70 s on 4 vCPUs (AMD EPYC).", "PBEsol+U single point with band energies, 6 runs (44 atoms, 72 k-points, spin-polarised): from 45 s (bands at 10 k-points) to 2.1 min (bands at 73 k-points) on 16 vCPUs (AMD EPYC), summing to 8.4 min.", "PBEsol+U DFPT permittivity and Born charges with their ground state (44 atoms, 72 k-points, 800-point k-mesh for the field's response in a reduced basis, spin-polarised): 78 min on 32 vCPUs (Intel Xeon).", "PBEsol+U relaxation (44 atoms, 36 k-points, spin-polarised, 7 steps): 50 s on 16 vCPUs (AMD EPYC).", "Together these used 519 vCPU-hours."]}}